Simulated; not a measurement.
{"material": "amorphous SiO₂/largely crystalline HfO₂ with an oxide layer of 50% Ge and 50% Li, at 3.6×10¹⁴ cations/cm²", "family": "thinner and thicker dipole layers between amorphous silica and largely crystalline hafnia", "design": {"dopant": "Li", "codopant": "Ge", "share": 50, "cations": 4}, "added_cations_1e14_per_cm2": {"Ge": 1.81, "Li": 1.81}, "method": "Learned potentials made this structure. NEP89 quenched the two films, and PET-MAD relaxed them, and then, with every mass set to 25 u, melted the middle of the stack at 5000 K, held it at 3200 K for 4.5 ps, cooled it to 1400 K in 9 ps and then to 100 K, and relaxed it. r²SCAN at 500 eV (PAW, Γ point, dipole correction) then relaxed it for up to 12 steps, towards 0.12 eV/Å. Atoms tagged 0 stayed where the potentials put them, and those tagged 2 moved as one body. The undoped stacks' and crystalline oxides' values were calculated beforehand in the DFT code, with the same PAW files. A threshold shift is the vacuum step of a blank, which is the same stack with a layer of HfO₂, less this stack's. The blank's layer has as many cations as this one. What HSE06 adds to the blank is taken from a blank with eight. No cell was tested for whether bonds still join the silica to the hafnia.", "check_against_measurements": "At this dose the method failed its check. With La, Al and Y, mean shifts from the blank were 0.165 V off, where predicting no shift gives 0.166, though the three came out in the measured order. From the stack with no layer, which wasn't the check's zero, they were 0.05 V off. The measured values were interpolated or scaled from other doses, and the other elements and quantities are unchecked at this one. No measured shift was compared for Ge. No measured shift was compared for Li.", "limits": "There is no silicon channel, gate metal or fixed charge, and the layer was put at the interface by hand. The potentials have no explicit long-range electrostatics. PET-MAD's energies favour large dipoles more than r²SCAN's do, so it probably exaggerates differences between layers. The slab's free faces can set its gap. The melt's height is fixed by an assumed volume for each oxide, which the added thickness mostly repeats.", "note": "This is one small glass. Its step scatters from glass to glass by 0.6 to 1.2 V, depending on the layer, so only the mean of many is a prediction. A state's shares are as the DFT code divides it among the atoms, and another division would give other shares.", "zero_of_the_shifts": "The blank only adds HfO₂ to HfO₂, which should shift nothing, yet its vacuum step lies 0.21 ± 0.05 V from that of the stack with no layer, for an unknown cause. So the zero of these shifts is unsure by about that much, and those from the blank were mostly more negative than the measured ones.", "threshold_shift_of_all_cells_V": {"mean": -0.476, "standard_error": 0.076, "cells": 126, "mean_from_the_stack_with_no_layer": -0.257}, "r2SCAN": {"vacuum_step_hafnia_less_silica_eV": -0.867, "slab_gap_eV": 4.029, "highest_filled_state_shares": {"O": 0.96, "Si": 0.0, "Hf": 0.04, "Li": 0.01, "Ge": 0.0}, "lowest_empty_state_shares": {"O": 0.44, "Si": 0.0, "Hf": 0.56, "Li": 0.0, "Ge": 0.0}, "threshold_shift_V": -0.521, "largest_force_left_eV_per_angstrom": 0.109, "dopants": {"Ge": {"effective_coordination_number": 3.97, "oxygen_bond_angstrom": 1.762, "share_of_its_oxygens_on_Si": 0.25, "share_of_its_oxygens_on_Hf": 0.88}, "Li": {"effective_coordination_number": 2.78, "oxygen_bond_angstrom": 1.998, "share_of_its_oxygens_on_Si": 0.43, "share_of_its_oxygens_on_Hf": 0.71}}, "Si_O_Si_bridges": 43, "oxygens_on_one_Si": 10, "O_O_bonds": 0}, "structure_from_the_learned_potentials": {"cell_angstrom": [10.5, 10.5, 27.0], "elements": "O O Si O Si O O O O O Si Si O O O O O O O Si O O Si O O O O O Si O O O O Si O Si O Si O O Si O O O Si O O O Si O Si Si Si Si Si O O O O O O O O O Si Si Si Si O Si O Si O O O Hf O O O O O O O Hf Hf O O O O O Hf Hf O O O O O O Hf Hf O O Hf O Hf O O Hf Hf O Hf Hf O O Hf O Hf O O Hf O O O O O O Hf O Hf O O Hf O O O Hf O Hf Hf O O Hf Hf O Li O O O Ge Ge O Li O", "tags": "111011001000011111000100110010101011101010011011010000000011000001111111212212121112222111212211112111111221122112221222212122221122111211222112111111111", "positions_angstrom": [[1.156, 3.677, 11.163], [10.136, 4.782, 9.262], [1.127, 0.566, 8.944], [2.556, 7.418, 8.511], [0.577, 5.789, 12.704], [1.544, 1.481, 10.171], [2.048, 0.667, 7.684], [3.734, 3.728, 5.75], [1.32, 9.6, 9.617], [0.396, 8.59, 7.466], [4.088, 7.032, 8.161], [5.14, 9.681, 6.632], [4.251, 5.845, 7.073], [3.894, 10.314, 16.176], [7.257, 0.911, 11.956], [5.486, 4.214, 15.945], [0.142, 7.315, 9.684], [1.84, 6.007, 11.68], [7.866, 5.01, 7.361], [4.957, 4.532, 6.435], [5.914, 10.472, 7.833], [8.178, 0.049, 9.179], [1.022, 4.642, 8.324], [4.654, 8.32, 7.371], [9.484, 2.17, 10.46], [6.402, 9.243, 10.171], [7.579, 8.41, 7.662], [7.849, 2.363, 8.101], [0.531, 2.188, 11.209], [9.134, 9.117, 5.59], [0.632, 1.659, 12.694], [1.551, 3.405, 7.412], [6.93, 4.361, 9.71], [1.189, 8.236, 8.814], [7.318, 8.877, 12.629], [9.619, 6.141, 10.09], [3.939, 5.787, 13.399], [7.139, 3.821, 8.181], [3.859, 4.329, 11.242], [9.204, 5.132, 5.218], [2.348, 4.709, 10.856], [6.347, 9.361, 5.556], [3.873, 10.435, 5.958], [2.302, 4.958, 9.255], [6.488, 9.93, 11.675], [7.524, 7.031, 5.475], [6.032, 5.825, 11.643], [9.735, 5.754, 11.7], [2.306, 0.413, 6.1], [6.842, 1.92, 14.622], [7.704, 5.474, 5.813], [7.001, 9.549, 8.656], [0.225, 5.644, 5.606], [2.143, 3.384, 5.87], [7.676, 8.526, 6.037], [5.615, 3.677, 7.652], [6.231, 4.824, 5.406], [2.024, 1.841, 5.367], [5.253, 6.605, 9.288], [10.24, 1.082, 8.28], [0.423, 7.21, 5.15], [0.58, 5.734, 7.2], [1.295, 9.807, 5.435], [1.266, 4.502, 5.041], [0.193, 8.676, 5.875], [4.848, 4.964, 12.385], [6.522, 5.923, 10.102], [8.887, 1.48, 9.051], [8.036, 6.578, 9.934], [7.693, 9.233, 14.181], [8.866, 2.747, 13.208], [7.911, 1.487, 13.349], [9.05, 6.932, 20.124], [9.228, 10.367, 16.763], [7.3, 9.684, 21.897], [5.552, 8.396, 21.518], [4.165, 8.447, 18.061], [2.054, 4.412, 19.934], [9.455, 2.348, 15.865], [3.804, 2.002, 21.956], [5.615, 3.743, 13.131], [3.763, 0.621, 18.435], [3.955, 5.567, 18.236], [9.056, 3.153, 21.522], [0.301, 0.568, 20.423], [5.558, 4.404, 19.937], [0.306, 2.002, 21.951], [6.988, 5.694, 18.204], [1.245, 0.581, 17.716], [8.63, 8.15, 14.895], [9.05, 8.396, 21.516], [7.832, 1.576, 16.618], [3.797, 9.686, 21.892], [7.301, 7.244, 21.944], [0.626, 4.472, 13.614], [1.309, 0.914, 15.146], [1.65, 3.27, 16.146], [9.388, 5.278, 15.788], [7.302, 5.813, 20.418], [0.28, 2.696, 14.442], [7.32, 0.306, 18.29], [4.676, 7.02, 15.709], [5.275, 6.959, 17.522], [1.843, 6.173, 16.11], [2.856, 1.552, 16.715], [3.799, 7.246, 21.944], [3.802, 4.441, 21.89], [2.11, 4.704, 17.496], [10.236, 7.089, 15.564], [0.297, 9.687, 21.888], [3.8, 5.815, 20.418], [8.528, 8.943, 17.999], [6.717, 8.443, 17.557], [7.306, 2.0, 21.959], [3.802, 0.568, 20.43], [0.303, 4.443, 21.885], [4.438, 10.252, 14.213], [5.556, 9.654, 19.939], [2.052, 6.934, 20.12], [5.556, 3.15, 21.524], [2.054, 1.682, 20.136], [8.537, 0.175, 14.123], [5.551, 6.928, 20.127], [0.318, 5.202, 18.293], [2.049, 9.658, 19.934], [9.054, 4.407, 19.934], [2.055, 3.154, 21.52], [5.555, 1.679, 20.142], [5.298, 10.11, 17.686], [4.02, 1.883, 14.698], [9.052, 1.683, 20.138], [7.303, 0.565, 20.431], [3.566, 3.135, 17.786], [7.702, 3.258, 17.69], [0.845, 8.72, 16.201], [2.051, 8.398, 21.513], [6.275, 9.641, 14.942], [5.557, 3.608, 17.859], [0.301, 5.817, 20.412], [7.306, 4.44, 21.892], [9.046, 9.658, 19.937], [8.888, 5.029, 17.628], [3.051, 7.003, 14.646], [0.302, 7.247, 21.94], [2.485, 9.333, 18.121], [9.311, 7.231, 17.481], [0.717, 7.025, 13.745], [5.039, 10.214, 12.298], [5.379, 3.001, 14.694], [0.464, 10.402, 16.29], [3.184, 8.818, 13.975], [8.611, 3.89, 11.781], [5.729, 1.737, 16.996]]}, "structure_after_r2SCAN": {"cell_angstrom": [10.5, 10.5, 27.0], "elements": "O O Si O Si O O O O O Si Si O O O O O O O Si O O Si O O O O O Si O O O O Si O Si O Si O O Si O O O Si O O O Si O Si Si Si Si Si O O O O O O O O O Si Si Si Si O Si O Si O O O Hf O O O O O O O Hf Hf O O O O O Hf Hf O O O O O O Hf Hf O O Hf O Hf O O Hf Hf O Hf Hf O O Hf O Hf O O Hf O O O O O O Hf O Hf O O Hf O O O Hf O Hf Hf O O Hf Hf O Li O O O Ge Ge O Li O", "tags": "111011001000011111000100110010101011101010011011010000000011000001111111212212121112222111212211112111111221122112221222212122221122111211222112111111111", "positions_angstrom": [[1.097, 3.639, 11.149], [10.104, 4.753, 9.213], [1.109, 0.554, 8.935], [2.556, 7.418, 8.511], [0.373, 5.639, 12.678], [1.492, 1.475, 10.164], [2.048, 0.667, 7.684], [3.734, 3.728, 5.75], [1.303, 9.596, 9.617], [0.396, 8.59, 7.466], [4.088, 7.032, 8.161], [5.14, 9.681, 6.632], [4.251, 5.845, 7.073], [3.54, 10.093, 16.023], [7.011, 0.76, 11.895], [5.078, 3.956, 15.838], [0.127, 7.284, 9.662], [1.73, 5.921, 11.777], [7.866, 5.01, 7.361], [4.957, 4.532, 6.435], [5.914, 10.472, 7.833], [8.15, 0.042, 9.22], [1.022, 4.642, 8.324], [4.654, 8.32, 7.371], [9.425, 2.173, 10.435], [6.317, 9.153, 10.09], [7.579, 8.41, 7.662], [7.849, 2.363, 8.101], [0.456, 2.162, 11.19], [9.134, 9.117, 5.59], [0.45, 1.606, 12.659], [1.551, 3.405, 7.412], [6.932, 4.338, 9.714], [1.189, 8.236, 8.814], [7.101, 8.695, 12.533], [9.569, 6.112, 10.027], [3.854, 5.605, 13.371], [7.139, 3.821, 8.181], [3.802, 4.288, 11.163], [9.204, 5.132, 5.218], [2.278, 4.684, 10.879], [6.347, 9.361, 5.556], [3.873, 10.435, 5.958], [2.249, 4.999, 9.289], [6.286, 9.777, 11.608], [7.524, 7.031, 5.475], [5.986, 5.727, 11.646], [9.606, 5.656, 11.615], [2.306, 0.413, 6.1], [6.521, 1.694, 14.548], [7.704, 5.474, 5.813], [7.001, 9.549, 8.656], [0.225, 5.644, 5.606], [2.143, 3.384, 5.87], [7.676, 8.526, 6.037], [5.615, 3.677, 7.652], [6.231, 4.824, 5.406], [2.024, 1.841, 5.367], [5.229, 6.578, 9.295], [10.21, 1.038, 8.269], [0.423, 7.21, 5.15], [0.58, 5.734, 7.2], [1.295, 9.807, 5.435], [1.266, 4.502, 5.041], [0.193, 8.676, 5.875], [4.788, 4.843, 12.342], [6.492, 5.896, 10.11], [8.863, 1.464, 9.042], [7.986, 6.578, 9.884], [7.431, 9.028, 14.098], [8.578, 2.571, 13.177], [7.633, 1.306, 13.306], [8.58, 6.645, 20.012], [8.798, 10.108, 16.686], [6.83, 9.398, 21.785], [5.083, 8.109, 21.406], [3.707, 8.192, 17.947], [1.585, 4.125, 19.822], [9.081, 2.087, 15.833], [3.334, 1.715, 21.844], [5.471, 3.546, 13.036], [3.311, 0.344, 18.31], [3.506, 5.301, 18.134], [8.587, 2.866, 21.41], [-0.168, 0.281, 20.311], [5.088, 4.117, 19.825], [-0.164, 1.715, 21.839], [6.53, 5.41, 18.09], [0.816, 0.376, 17.618], [8.352, 7.932, 14.81], [8.581, 8.11, 21.404], [7.424, 1.32, 16.541], [3.328, 9.399, 21.78], [6.832, 6.957, 21.832], [0.34, 4.316, 13.568], [0.892, 0.66, 15.049], [1.272, 3.038, 16.027], [9.013, 5.019, 15.677], [6.832, 5.526, 20.305], [-0.073, 2.534, 14.424], [6.877, 0.028, 18.187], [4.309, 6.848, 15.642], [4.837, 6.701, 17.461], [1.499, 5.936, 16.02], [2.457, 1.278, 16.606], [3.329, 6.959, 21.831], [3.332, 4.154, 21.777], [1.694, 4.45, 17.402], [9.923, 6.824, 15.533], [-0.172, 9.4, 21.776], [3.331, 5.528, 20.305], [8.093, 8.663, 17.888], [6.282, 8.169, 17.478], [6.836, 1.713, 21.846], [3.333, 0.281, 20.318], [-0.166, 4.156, 21.773], [4.154, 10.011, 14.081], [5.086, 9.368, 19.827], [1.583, 6.647, 20.008], [5.087, 2.863, 21.412], [1.585, 1.395, 20.023], [8.261, -0.022, 14.049], [5.082, 6.641, 20.015], [-0.124, 4.93, 18.168], [1.58, 9.371, 19.822], [8.584, 4.12, 19.822], [1.585, 2.867, 21.408], [5.085, 1.392, 20.03], [4.861, 9.836, 17.59], [3.706, 1.651, 14.497], [8.583, 1.396, 20.026], [6.834, 0.278, 20.318], [3.142, 2.87, 17.675], [7.268, 3.001, 17.588], [0.437, 8.494, 16.228], [1.581, 8.111, 21.401], [5.994, 9.419, 14.827], [5.128, 3.34, 17.757], [-0.169, 5.53, 20.3], [6.837, 4.154, 21.78], [8.576, 9.37, 19.825], [8.451, 4.756, 17.502], [2.746, 6.763, 14.516], [-0.167, 6.96, 21.827], [2.004, 9.042, 18.006], [8.87, 6.95, 17.388], [0.43, 6.876, 13.722], [4.807, 9.988, 12.182], [5.05, 2.776, 14.556], [0.025, 10.182, 16.207], [2.917, 8.565, 13.825], [8.443, 3.744, 11.728], [5.313, 1.478, 16.897]]}, "run_times": ["melt and quench of 2 cells with the learned potential PET-MAD, 64 runs (153 atoms): 1,897 to 5,195 s each on 4 vCPUs (AMD EPYC, Intel Xeon).", "r²SCAN relaxation, 127 runs (153 atoms): 91 to 842 s each on 16 vCPUs (AMD EPYC, Intel Xeon).", "HSE06 single point, 4 runs (153 atoms): 380 to 517 s each on 16 vCPUs (AMD EPYC)."]}